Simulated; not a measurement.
{"formula": "KYFeCl6", "space_group": "C2", "property": "relaxed structure and formation energy", "method": {"name": "r²SCAN+U+rVV10 (U = 2.5 eV on Fe)", "program": "dft", "known_error": "On oxides and halides with a U in our tests, it missed measured formation enthalpies by 0.03 eV per atom and volumes by 2% on average. Its competing phases and elements may have used any of our builds. Put on one zero, their energies agreed within 0.13 meV per atom in nine of ten, but about one magnetic run in fifty ended in another state."}, "notes": ["A learned potential took the relaxation's first steps, and DFT finished it. No distortion of lower symmetry was looked for, except any that an order of spins or orbitals brings, so the crystal may be unstable against one.", "The hull is built from a list of measured and predicted phases of these elements, in the same method. Most of those were relaxed by a learned potential and then loosely by DFT, which in a few left the potential's cell as it was.", "The energies of the metals with a U, and of O₂, F₂ and Cl₂, each have a shift that is fitted to measured formation enthalpies.", "A label such as Cl1 counts that element's sites, in the structure's order.", "The crystal's structure is within 0.1 Å of space group P312.", "The formation energy is relative to bcc K, hcp Y (ferromagnetic in r²SCAN+rVV10, unlike the real metal; the moments lower that metal by about 40 meV per Y atom), Fe's fitted energy and Cl₂'s fitted energy.", "Our list of phases has no other structure of this formula, so none was compared.", "In our tests on five chlorides and bromides, the gap in r²SCAN with a U was up to 1.5 eV too narrow.", "r²SCAN+U+rVV10 can choose the wrong magnetic order, or give one to a crystal that really has none.", "With a U, an order of the d orbitals can distort a crystal far more than it really does."], "caution": "Some of these results are doubtful; see the notes after them.", "values": {"formation_energy_eV_per_atom": -2.073, "energy_above_hull_meV_per_atom": 27, "band_gap_eV": 3.1, "gap_is_direct": true, "least_direct_gap_eV": 3.1, "density_g_per_cm3": 2.58, "volume_Å3_per_atom": 28.31, "magnetic_order": "ferromagnetic", "kind_of_order_is_decided_in_this_method": false, "net_moment_μB_per_formula_unit": 4.0, "dimensions_of_bonding": 3, "is_polar": false, "nearest_neighbours_Å": {"Fe–Cl": 2.48, "Y–Cl": 2.63, "K–Cl": 3.08}, "neighbours": {"K": "6 Cl (4 at 3.08 and 2 at 3.09 Å) [KCl₆ octahedron, angles 87 to 96°]", "Y": "6 Cl (2 at 2.63, 2 at 2.64 and 2 at 2.65 Å) [YCl₆ octahedron, angles 80 to 97°]", "Fe": "6 Cl (2 at 2.48, 2 at 2.50 and 2 at 2.52 Å) [FeCl₆ octahedron, angles 86 to 98°]", "Cl1": "1 Fe at 2.50 Å, 1 Y at 2.64 Å and 1 K at 3.08 Å", "Cl2": "1 Fe at 2.48 Å, 1 Y at 2.65 Å and 1 K at 3.09 Å", "Cl3": "1 Fe at 2.52 Å, 1 Y at 2.63 Å and 1 K at 3.08 Å"}, "shortest_distances_of_other_pairs_Å": {"Y–Fe": 3.83}, "lowest_mixture_of_other_formulas": [{"formula": "KY2Cl7", "space_group": "P2_1/c", "share_of_atoms": 0.37, "formation_energy_eV_per_atom": -2.575, "structure_is_from": "the Materials Project"}, {"formula": "FeCl2", "space_group": "C2/m", "share_of_atoms": 0.333, "formation_energy_eV_per_atom": -1.217, "structure_is_from": "the Materials Project"}, {"formula": "K2YCl5", "space_group": "Pnma", "share_of_atoms": 0.296, "formation_energy_eV_per_atom": -2.502, "structure_is_from": "the Materials Project"}], "energy_above_that_mixture_meV_per_atom": 27}, "structure": {"cell": {"a": 6.684, "b": 11.458, "c": 6.653, "beta": 90.41}, "sites": [["K", "2a", 0, 0, 0], ["Y", "2b", 0, 0.3329, 0.5], ["Fe", "2b", 0, 0.669, 0.5], ["Cl", "4c", 0.1317, 0.5087, 0.72], ["Cl", "4c", 0.1742, 0.8113, 0.7206], ["Cl", "4c", 0.196, 0.1802, 0.7209]], "relaxed_in": "r²SCAN+U+rVV10 (U = 2.5 eV on Fe)", "before_relaxation": {"source": "a calculated one from the Alexandria database", "space_group": "P312", "cell": {"a": 6.708, "c": 6.984}, "sites": [["K", "1a", 0, 0, 0], ["Y", "1d", "1/3", "2/3", 0.5], ["Fe", "1f", "2/3", "1/3", 0.5], ["Cl", "6l", 0.3799, 0.0175, 0.2896]]}}, "notes_on_the_results": {"notes": ["Another state ties with parallel spins, which are shown by convention.", "The lowest orders that were compared lie within 1 meV per magnetic atom of each other, so in this method the crystal would order only below about 10 K, if at all, unless other pairs of spins couple more strongly.", "The crystal's relaxation began in space group P312 with 9 atoms in the primitive cell, and didn't keep that symmetry.", "Through its 6 Cl, Y shares edges with 3 Fe. Through its 6 Cl, Fe shares edges with 3 Y. That count leaves out K.", "The magnetic order is undecided, since the lowest states are too close to rank with confidence.", "The gap depends on the order: in r²SCAN+U+rVV10 and on the same k-points, another state, with opposed spins and no net moment, has a gap that is 0.10 eV wider.", "Occupations of the d shells' natural orbitals, out of 1 for each spin, with U = 2.5 eV on Fe: Fe, majority 1.00 × 5 and minority 0.99, 0.12, 0.10, 0.03 × 2.", "The electrons with a U may settle in several states, and this is the lowest that a search found in this cell. The orbitals with a U have less symmetry than the starting structure, and the atoms were free to follow.", "The band gap is direct, at the zone-boundary point k = (0, 1, 0). Both edges of the gap belong to the minority spin. Here k is in the reciprocal axes of the conventional cell."]}, "run_times": {"relaxation_and_ground_state": ["The learned potential PET-OMat, first guess at the structure, which DFT may not use (9 atoms): 12 s on 4 vCPUs (Intel Xeon).", "r²SCAN+U+rVV10 single point (9 atoms, 4×4×4 k-mesh, spin-polarised): 65 s on 4 vCPUs (Intel Xeon).", "r²SCAN+U+rVV10 search for the lowest filling of the orbitals, 3 runs (9 atoms, 12 k-points, spin-polarised, light settings): 24 s to 3.4 min each on 4 vCPUs (Intel Xeon), summing to 6.7 min.", "r²SCAN+U+rVV10 single point, 17 runs: from 9 s (9 atoms, 32 k-points, light settings) to 79 s (9 atoms, 4×4×4 k-mesh, spin-polarised) on 4 vCPUs, summing to 8.6 min.", "r²SCAN+U+rVV10 single point, 3 runs (18 atoms, spin-polarised, light settings): from 9 s (24 k-points) to 14 s (20 k-points) on 16 vCPUs, summing to 32 s.", "r²SCAN+U+rVV10 relaxation, 6 runs (spin-polarised): from 20 s (9 atoms, 4×4×4 k-mesh, 6 steps) to 3.1 min (18 atoms, 96 k-points, 2 steps) on 16 vCPUs (Intel Xeon), summing to 5.3 min.", "r²SCAN+U+rVV10 single point with band energies, 2 runs (9 atoms, 192 k-points, spin-polarised): 21 s (bands at 5 k-points) and 28 s (bands at 78 k-points) on 16 vCPUs (Intel Xeon).", "Together these used 2.9 vCPU-hours."]}}